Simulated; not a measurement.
{"material": "BaSi on GaN(10-10)", "family": "contacts to nitride semiconductors", "design": {"semiconductor": "GaN", "face": "(10-10)", "contact": "BaSi"}, "name": "BaSi on GaN(10-10)", "semiconductor": "GaN", "semiconductor_face": "(10-10)", "contact": "BaSi", "contact_structure": "relaxed from COD 2311051", "contact_space_group": "Cmcm", "spin": "none, so any magnetic order is left out", "terminating_element": null, "segregated_element": null, "method": "Periodic cells of alternating semiconductor and contact, each with two interfaces and its own orientation of the contact, which takes the strain. The learned potential PET-MAD chose each cell's endings and arrangement. Our DFT code then relaxed all but the semiconductor's middle in r²SCAN (PAW, 480 eV). A barrier joins r²SCAN's Fermi level to the bulk's HSE06 band edges through the electrostatic potential in that middle, with spin–orbit coupling in the valence edge. It and the interface energy are means of the cell's two interfaces. The interface energy is against the bulk semiconductor and the strained contact, whose strain energy is the learned potential's, at the chemical potentials given, which are in the middle of any range that is left free, and against the pure element for any added atoms. That with no reservoir has each cell at the potentials that favour it least, of those that the two crystals allow. A relaxation has settled once its forces are under 0.12 eV/Å and the next step promises under 0.03 eV, or once they are under 0.35 eV/Å and two steps have gained under 0.03 eV.", "check_against_measurements": {"summary": "This method failed its comparison with measurements on such contacts. Against published electron barriers of 13 contacts on GaN and AlN, it was 1.16 eV off (root mean square), though studies of n-type and p-type layers differ by more than that among themselves. Within one study, the difference between two contacts was 1.00 eV off, which is worse than the 0.42 eV of predicting none. AlGaN₂, BN, most compounds and interface energies are unchecked. That comparison came before the search was made to favour stoichiometric faces, and a rerun of most of its cases was still worse than predicting none. The calculated gaps of GaN and AlN are 3.15 and 5.61 eV, against a measured 3.43 (Liu et al., MRS Proceedings) and 6.02 (Physical Review B 82, 075208, 2010). So these values are this method's, and aren't known to be a real contact's.", "properties": {}}, "notes": ["every interface is clean and at 0 K; the search lets the outer 3 to 4 Å of each crystal mix, which for a reactive metal can take up most or all of the contact, as that may be only 11 Å thick", "the search is short and can miss the lowest arrangement, and the barriers have no image lowering or band bending", "the k-mesh is shifted to leave out the zone's centre, so states at a band's very edge aren't sampled; a negative barrier means that the Fermi level lies in the band, and its size is rough", "VASP supplied the band edges' small steps from the k-mesh to the true extrema, and the spin–orbit shift", "in choosing the cells, any more or less N than a stoichiometric face has was priced at whichever end of the semiconductor's range of chemical potentials favours it least"], "electron_barrier_eV": 1.0, "hole_barrier_eV": 2.16, "hse06_band_gap_eV": 3.15, "interface_energy_J_per_m2": 1.06, "interface_energy_with_no_reservoir_J_per_m2": 1.15, "values_are": "means over the cells", "cells_without_a_result": 0, "barrier_standard_error_eV": 0.19, "barrier_standard_error_is": "from the 0.27 eV by which such a contact's cells usually scatter", "chemical_potentials_against_the_elements_eV": {"Ga": -0.65, "N": -0.65, "Ba": -0.53, "Si": -0.53}, "cells": [{"contact_face": "(010)", "contact_strains_percent": [2.6, 2.6], "area_angstrom2": 66.2, "formula": "Ba18Ga64N64Si18", "electron_barrier_eV": 0.85, "hole_barrier_eV": 2.3, "interface_energy_J_per_m2": 1.0, "k_mesh": [6, 2, 1], "largest_force_eV_per_angstrom": 0.074, "relaxation_settled": true, "thickest_mixed_layer_angstrom": 0.0, "contact_atoms": 36, "contact_atoms_over_3.6_angstrom_from_the_semiconductors": 24, "structure_from_the_learned_potential": {"lattice_angstrom": [[0.0, 5.194, 0.0], [-12.754, 0.0, 0.0], [6.408, -2.584, 39.429]], "species": ["Ba", "Ba", "Ba", "Si", "Si", "Si", "Si", "Si", "Si", "Ba", "Ba", "Ba", "Ga", "Ga", "Ga", "N", "N", "N", "N", "Ga", "N", "N", "N", "N", "Ga", "Ga", "Ga", "Ga", "Ga", "Ga", "N", "N", "Ga", "Ga", "N", "N", "N", "N", "N", "N", "Ga", "Ga", "Ga", "Ga", "Ga", "N", "Ga", "N", "Ga", "N", "Ga", "N", "Ga", "N", "Ga", "N", "Ga", "N", "Ga", "N", "Ga", "N", "Ga", "N", "Ga", "N", "Ga", "N", "Ga", "N", "Ga", "N", "Ga", "N", "Ga", "N", "Ga", "N", "Ga", "N", "Ga", "N", "Ga", "N", "Ga", "N", "Ga", "N", "Ga", "N", "Ga", "N", "Ga", "N", "Ga", "N", "Ga", "N", "Ga", "N", "Ga", "N", "Ga", "N", "Ga", "N", "Ga", "N", "Ga", "Ga", "Ga", "Ga", "N", "N", "N", "N", "N", "N", "Ga", "Ga", "N", "N", "Ga", "Ga", "Ga", "Ga", "Ga", "Ga", "N", "N", "N", "N", "Ga", "N", "N", "N", "N", "Ga", "Ga", "Ga", "Ba", "Ba", "Ba", "Si", "Si", "Si", "Si", "Si", "Si", "Ba", "Ba", "Ba", "Ba", "Ba", "Ba", "Si", "Si", "Si", "Si", "Si", "Si", "Ba", "Ba", "Ba"], "cartesian_positions_angstrom": [[-11.059, 2.715, -15.501], [-2.558, 2.71, -15.428], [-6.823, 2.709, -15.4], [-0.423, 0.099, -14.594], [-8.956, 0.1, -14.571], [-4.698, 0.073, -14.442], [-11.083, 0.143, -13.241], [-2.408, 0.143, -13.129], [-6.98, 0.137, -13.082], [-4.596, 2.684, -12.341], [-0.295, 2.718, -12.28], [-9.114, 2.713, -12.277], [-11.15, 5.104, -10.258], [-1.663, 5.109, -10.199], [-7.894, 5.109, -10.155], [-11.158, 3.183, -10.164], [-1.595, 3.211, -10.066], [-7.976, 3.22, -10.026], [-4.784, 3.253, -9.913], [-4.789, 5.079, -9.698], [-0.01, 0.619, -9.364], [-9.553, 0.623, -9.348], [-3.161, 0.653, -9.193], [-6.403, 0.656, -9.165], [-12.731, 2.589, -9.185], [-9.596, 2.591, -9.175], [-6.423, 2.6, -9.141], [-3.135, 2.602, -9.138], [-12.747, 5.177, -7.427], [-9.574, 5.176, -7.415], [-12.744, 3.223, -7.359], [-9.579, 3.224, -7.349], [-3.152, 5.176, -7.285], [-6.412, 5.174, -7.272], [-3.174, 3.229, -7.304], [-6.389, 3.229, -7.3], [-11.163, 0.633, -6.498], [-1.555, 0.64, -6.452], [-4.78, 0.634, -6.44], [-8.012, 0.64, -6.445], [-11.162, 2.591, -6.429], [-4.782, 2.595, -6.412], [-1.57, 2.596, -6.416], [-7.994, 2.596, -6.414], [-4.782, -0.004, -4.576], [-4.782, 3.239, -4.588], [-1.584, -0.001, -4.588], [-1.591, 3.24, -4.593], [-11.16, 0.002, -4.614], [-11.161, 3.237, -4.603], [-7.981, -0.002, -4.584], [-7.975, 3.24, -4.59], [-6.377, 2.599, -3.682], [-6.377, 0.642, -3.682], [-3.188, 2.599, -3.682], [-3.188, 0.642, -3.682], [0.0, 2.599, -3.682], [0.0, 0.642, -3.682], [-9.565, 2.599, -3.682], [-9.565, 0.642, -3.682], [-3.188, 0.002, -1.841], [-3.188, 3.239, -1.841], [0.0, 0.002, -1.841], [0.0, 3.239, -1.841], [-9.565, 0.002, -1.841], [-9.565, 3.239, -1.841], [-6.377, 0.002, -1.841], [-6.377, 3.239, -1.841], [-4.783, 2.599, -0.92], [-4.783, 0.642, -0.92], [-1.594, 2.599, -0.92], [-1.594, 0.642, -0.92], [-11.16, 2.599, -0.92], [-11.16, 0.642, -0.92], [-7.971, 2.599, -0.92], [-7.971, 0.642, -0.92], [-1.594, 0.002, 0.92], [-1.594, 3.239, 0.92], [-11.16, 0.002, 0.92], [-11.16, 3.239, 0.92], [-7.971, 0.002, 0.92], [-7.971, 3.239, 0.92], [-4.783, 0.002, 0.92], [-4.783, 3.239, 0.92], [-3.188, 2.599, 1.841], [-3.188, 0.642, 1.841], [0.0, 2.599, 1.841], [0.0, 0.642, 1.841], [-9.565, 2.599, 1.841], [-9.565, 0.642, 1.841], [-6.377, 2.599, 1.841], [-6.377, 0.642, 1.841], [0.0, 0.002, 3.682], [0.0, 3.239, 3.682], [-9.565, 0.002, 3.682], [-9.565, 3.239, 3.682], [-6.377, 0.002, 3.682], [-6.377, 3.239, 3.682], [-3.188, 0.002, 3.682], [-3.188, 3.239, 3.682], [-1.584, 2.599, 4.588], [-1.591, 0.645, 4.592], [-11.159, 2.601, 4.615], [-11.161, 0.642, 4.603], [-7.981, 2.598, 4.585], [-7.975, 0.645, 4.59], [-4.781, 2.595, 4.577], [-4.782, 0.644, 4.587], [-7.994, 5.2, 6.414], [-1.569, 5.2, 6.416], [-4.781, 5.198, 6.412], [-11.161, 5.195, 6.43], [-4.778, 3.238, 6.44], [-8.01, 3.244, 6.445], [-1.553, 3.244, 6.452], [-11.161, 3.237, 6.498], [-6.388, 0.641, 7.298], [-3.174, 0.642, 7.302], [-6.41, 2.587, 7.273], [-3.15, 2.589, 7.284], [-9.578, 0.636, 7.35], [-12.744, 0.635, 7.359], [-9.571, 2.589, 7.418], [-12.745, 2.59, 7.428], [-3.134, 5.212, 9.137], [-6.424, 5.21, 9.14], [-9.593, 5.201, 9.176], [-12.73, 5.199, 9.186], [-6.401, 3.267, 9.164], [-3.158, 3.264, 9.19], [-9.549, 3.233, 9.349], [-0.008, 3.23, 9.363], [-4.786, 2.497, 9.698], [-4.784, 0.671, 9.91], [-7.974, 0.637, 10.029], [-1.596, 0.629, 10.065], [-11.156, 0.601, 10.164], [-7.888, 2.528, 10.168], [-1.662, 2.529, 10.202], [-11.146, 2.522, 10.259], [-0.3, 0.142, 12.278], [-9.122, 0.137, 12.274], [-4.606, 0.111, 12.337], [-6.998, 2.754, 13.068], [-2.408, 2.754, 13.117], [-11.088, 2.755, 13.238], [-4.687, 2.693, 14.419], [-8.965, 2.72, 14.563], [-0.429, 2.722, 14.59], [-6.824, 0.131, 15.381], [-2.559, 0.13, 15.419], [-11.064, 0.136, 15.495], [-0.432, 2.723, 18.123], [-4.687, 2.722, 18.048], [-8.942, 2.723, 18.11], [-2.558, 0.122, 19.018], [-6.824, 0.122, 19.006], [-11.068, 0.121, 19.07], [-0.443, 0.123, 20.408], [-4.691, 0.123, 20.346], [-8.932, 0.123, 20.399], [-2.561, 2.72, 21.306], [-6.805, 2.72, 21.298], [-11.062, 2.72, 21.366]]}, "structure_relaxed_in_r2scan": {"lattice_angstrom": [[0.0, 5.194, 0.0], [-12.754, 0.0, 0.0], [6.398, -2.575, 39.38]], "species": ["Ba", "Ba", "Ba", "Si", "Si", "Si", "Si", "Si", "Si", "Ba", "Ba", "Ba", "Ga", "Ga", "Ga", "N", "N", "N", "N", "Ga", "N", "N", "N", "N", "Ga", "Ga", "Ga", "Ga", "Ga", "Ga", "N", "N", "Ga", "Ga", "N", "N", "N", "N", "N", "N", "Ga", "Ga", "Ga", "Ga", "Ga", "N", "Ga", "N", "Ga", "N", "Ga", "N", "Ga", "N", "Ga", "N", "Ga", "N", "Ga", "N", "Ga", "N", "Ga", "N", "Ga", "N", "Ga", "N", "Ga", "N", "Ga", "N", "Ga", "N", "Ga", "N", "Ga", "N", "Ga", "N", "Ga", "N", "Ga", "N", "Ga", "N", "Ga", "N", "Ga", "N", "Ga", "N", "Ga", "N", "Ga", "N", "Ga", "N", "Ga", "N", "Ga", "N", "Ga", "N", "Ga", "N", "Ga", "N", "Ga", "Ga", "Ga", "Ga", "N", "N", "N", "N", "N", "N", "Ga", "Ga", "N", "N", "Ga", "Ga", "Ga", "Ga", "Ga", "Ga", "N", "N", "N", "N", "Ga", "N", "N", "N", "N", "Ga", "Ga", "Ga", "Ba", "Ba", "Ba", "Si", "Si", "Si", "Si", "Si", "Si", "Ba", "Ba", "Ba", "Ba", "Ba", "Ba", "Si", "Si", "Si", "Si", "Si", "Si", "Ba", "Ba", "Ba"], "cartesian_positions_angstrom": [[-11.094, 2.702, -15.487], [-2.586, 2.689, -15.382], [-6.846, 2.693, -15.361], [-0.431, 0.11, -14.545], [-9.005, 0.109, -14.526], [-4.714, 0.062, -14.338], [-11.104, 0.121, -13.208], [-2.427, 0.125, -13.065], [-7.014, 0.135, -13.035], [-4.672, 2.665, -12.333], [-0.332, 2.71, -12.291], [-9.126, 2.71, -12.289], [-11.146, 5.122, -10.298], [-1.676, 5.128, -10.223], [-7.874, 5.131, -10.195], [-11.155, 3.206, -10.144], [-1.585, 3.237, -10.034], [-7.976, 3.245, -10.01], [-4.779, 3.278, -9.889], [-4.782, 5.095, -9.685], [-0.012, 0.637, -9.36], [-9.541, 0.641, -9.349], [-3.16, 0.674, -9.166], [-6.394, 0.676, -9.148], [-12.723, 2.607, -9.187], [-9.594, 2.609, -9.182], [-6.426, 2.624, -9.14], [-3.128, 2.624, -9.139], [-12.744, 5.189, -7.455], [-9.57, 5.189, -7.448], [-12.741, 3.239, -7.342], [-9.575, 3.239, -7.336], [-3.149, 5.187, -7.293], [-6.41, 5.186, -7.284], [-3.172, 3.243, -7.282], [-6.387, 3.243, -7.278], [-11.159, 0.64, -6.499], [-1.55, 0.647, -6.449], [-4.777, 0.643, -6.429], [-8.01, 0.647, -6.444], [-11.159, 2.6, -6.436], [-4.78, 2.603, -6.413], [-1.566, 2.604, -6.42], [-7.994, 2.604, -6.419], [-4.782, -0.002, -4.586], [-4.782, 3.241, -4.576], [-1.582, 0.0, -4.6], [-1.59, 3.241, -4.583], [-11.16, 0.003, -4.632], [-11.16, 3.238, -4.595], [-7.983, -0.0, -4.598], [-7.975, 3.241, -4.582], [-6.377, 2.599, -3.682], [-6.377, 0.642, -3.682], [-3.188, 2.599, -3.682], [-3.188, 0.642, -3.682], [0.0, 2.599, -3.682], [0.0, 0.642, -3.682], [-9.565, 2.599, -3.682], [-9.565, 0.642, -3.682], [-3.188, 0.002, -1.841], [-3.188, 3.239, -1.841], [0.0, 0.002, -1.841], [0.0, 3.239, -1.841], [-9.565, 0.002, -1.841], [-9.565, 3.239, -1.841], [-6.377, 0.002, -1.841], [-6.377, 3.239, -1.841], [-4.783, 2.599, -0.92], [-4.783, 0.642, -0.92], [-1.594, 2.599, -0.92], [-1.594, 0.642, -0.92], [-11.16, 2.599, -0.92], [-11.16, 0.642, -0.92], [-7.971, 2.599, -0.92], [-7.971, 0.642, -0.92], [-1.594, 0.002, 0.92], [-1.594, 3.239, 0.92], [-11.16, 0.002, 0.92], [-11.16, 3.239, 0.92], [-7.971, 0.002, 0.92], [-7.971, 3.239, 0.92], [-4.783, 0.002, 0.92], [-4.783, 3.239, 0.92], [-3.188, 2.599, 1.841], [-3.188, 0.642, 1.841], [0.0, 2.599, 1.841], [0.0, 0.642, 1.841], [-9.565, 2.599, 1.841], [-9.565, 0.642, 1.841], [-6.377, 2.599, 1.841], [-6.377, 0.642, 1.841], [0.0, 0.002, 3.682], [0.0, 3.239, 3.682], [-9.565, 0.002, 3.682], [-9.565, 3.239, 3.682], [-6.377, 0.002, 3.682], [-6.377, 3.239, 3.682], [-3.188, 0.002, 3.682], [-3.188, 3.239, 3.682], [-1.582, 2.598, 4.601], [-1.59, 0.645, 4.583], [-11.16, 2.6, 4.632], [-11.16, 0.642, 4.594], [-7.983, 2.597, 4.598], [-7.975, 0.645, 4.581], [-4.782, 2.596, 4.586], [-4.782, 0.645, 4.576], [-7.995, 5.204, 6.419], [-1.567, 5.204, 6.421], [-4.781, 5.202, 6.413], [-11.16, 5.2, 6.436], [-4.778, 3.242, 6.429], [-8.011, 3.246, 6.443], [-1.551, 3.246, 6.449], [-11.16, 3.24, 6.499], [-6.388, 0.649, 7.278], [-3.173, 0.649, 7.282], [-6.41, 2.592, 7.284], [-3.15, 2.593, 7.294], [-9.577, 0.646, 7.336], [-12.742, 0.645, 7.342], [-9.571, 2.595, 7.447], [-12.745, 2.595, 7.456], [-3.13, 5.226, 9.14], [-6.428, 5.226, 9.14], [-9.596, 5.211, 9.182], [-12.725, 5.209, 9.188], [-6.396, 3.278, 9.147], [-3.162, 3.275, 9.167], [-9.543, 3.242, 9.349], [-0.013, 3.239, 9.361], [-4.784, 2.503, 9.686], [-4.781, 0.685, 9.889], [-7.978, 0.653, 10.01], [-1.587, 0.645, 10.035], [-11.157, 0.614, 10.145], [-7.876, 2.539, 10.194], [-1.678, 2.536, 10.223], [-11.148, 2.531, 10.297], [-0.331, 0.122, 12.292], [-9.126, 0.122, 12.291], [-4.67, 0.078, 12.335], [-7.014, 2.742, 13.039], [-2.426, 2.731, 13.067], [-11.103, 2.727, 13.214], [-4.714, 2.67, 14.341], [-9.005, 2.716, 14.531], [-0.431, 2.717, 14.548], [-6.846, 0.108, 15.363], [-2.585, 0.104, 15.385], [-11.092, 0.117, 15.492], [-0.448, 2.713, 18.088], [-4.705, 2.711, 18.033], [-8.963, 2.714, 18.081], [-2.572, 0.115, 18.983], [-6.835, 0.115, 18.974], [-11.081, 0.116, 19.052], [-0.458, 0.115, 20.412], [-4.706, 0.116, 20.335], [-8.95, 0.115, 20.405], [-2.583, 2.715, 21.304], [-6.824, 2.715, 21.297], [-11.079, 2.713, 21.354]]}}, {"contact_face": "(001)", "contact_strains_percent": [5.8, 2.6], "area_angstrom2": 66.2, "formula": "Ba18Ga64N64Si15", "electron_barrier_eV": 1.14, "hole_barrier_eV": 2.01, "interface_energy_J_per_m2": 1.12, "rough_electron_barriers_at_the_semiconductors_upper_and_lower_faces_from_the_field_in_its_middle_eV": [1.32, 0.96], "k_mesh": [6, 2, 1], "largest_force_eV_per_angstrom": 0.044, "relaxation_settled": true, "thickest_mixed_layer_angstrom": 0.0, "contact_atoms": 33, "contact_atoms_over_3.6_angstrom_from_the_semiconductors": 24, "structure_from_the_learned_potential": {"lattice_angstrom": [[0.0, 5.194, 0.0], [-12.754, 0.0, 0.0], [-3.275, 2.186, 39.662]], "species": ["Ba", "Ba", "Si", "Si", "Si", "Si", "Ba", "Ba", "Ba", "Ga", "Ga", "N", "N", "N", "N", "Ga", "Ga", "N", "N", "N", "Ga", "N", "Ga", "Ga", "Ga", "Ga", "Ga", "Ga", "N", "Ga", "N", "N", "N", "N", "N", "N", "N", "Ga", "Ga", "Ga", "Ga", "Ga", "N", "Ga", "N", "Ga", "N", "Ga", "N", "Ga", "N", "Ga", "N", "Ga", "N", "Ga", "N", "Ga", "N", "Ga", "N", "Ga", "N", "Ga", "N", "Ga", "N", "Ga", "N", "Ga", "N", "Ga", "N", "Ga", "N", "Ga", "N", "Ga", "N", "Ga", "N", "Ga", "N", "Ga", "N", "Ga", "N", "Ga", "N", "Ga", "N", "Ga", "N", "Ga", "N", "Ga", "N", "Ga", "N", "Ga", "N", "Ga", "N", "Ga", "N", "Ga", "Ga", "Ga", "Ga", "N", "N", "N", "N", "N", "N", "Ga", "N", "N", "Ga", "Ga", "Ga", "Ga", "Ga", "Ga", "N", "Ga", "N", "N", "N", "Ga", "N", "N", "N", "N", "Ga", "Ga", "Ga", "Ba", "Ba", "Ba", "Si", "Si", "Ba", "Si", "Ba", "Si", "Si", "Ba", "Ba", "Si", "Si", "Ba", "Ba", "Si", "Si", "Ba", "Ba", "Si", "Si", "Ba", "Ba"], "cartesian_positions_angstrom": [[-6.898, 0.609, -15.102], [-0.252, 3.275, -14.883], [-4.278, 3.397, -14.843], [-10.656, 0.561, -14.768], [-4.446, 5.125, -13.184], [-12.151, 0.484, -12.782], [-10.117, 3.019, -12.416], [-2.366, 2.398, -12.292], [-6.207, 2.528, -12.185], [-4.738, 5.041, -10.244], [-11.228, 5.194, -10.285], [-7.968, 3.209, -10.154], [-4.786, 3.133, -10.104], [-11.134, 3.263, -10.087], [-1.618, 3.217, -10.001], [-1.563, 5.047, -9.808], [-7.99, 5.051, -9.831], [-6.337, 0.611, -9.299], [-3.219, 0.613, -9.27], [-9.598, 0.652, -9.273], [-12.707, 2.607, -9.237], [-12.733, 0.655, -9.205], [-9.586, 2.607, -9.188], [-6.369, 2.57, -9.136], [-3.224, 2.568, -9.134], [-6.357, 5.171, -7.336], [-9.598, 5.182, -7.351], [-3.204, 5.165, -7.324], [-6.382, 3.222, -7.339], [-12.727, 5.176, -7.329], [-9.556, 3.232, -7.354], [-12.747, 3.229, -7.361], [-3.202, 3.218, -7.324], [-7.971, 0.63, -6.48], [-4.787, 0.637, -6.446], [-1.598, 0.63, -6.464], [-11.154, 0.648, -6.436], [-1.577, 2.592, -6.435], [-11.163, 2.606, -6.43], [-7.984, 2.589, -6.421], [-4.785, 2.591, -6.404], [-4.782, -0.003, -4.575], [-4.786, 3.24, -4.595], [-1.593, -0.004, -4.592], [-1.595, 3.234, -4.606], [-11.159, -0.002, -4.581], [-11.158, 3.24, -4.602], [-7.973, -0.002, -4.596], [-7.97, 3.236, -4.605], [-6.377, 2.599, -3.682], [-6.377, 0.642, -3.682], [-3.188, 2.599, -3.682], [-3.188, 0.642, -3.682], [0.0, 2.599, -3.682], [0.0, 0.642, -3.682], [-9.565, 2.599, -3.682], [-9.565, 0.642, -3.682], [-3.188, 0.002, -1.841], [-3.188, 3.239, -1.841], [0.0, 0.002, -1.841], [0.0, 3.239, -1.841], [-9.565, 0.002, -1.841], [-9.565, 3.239, -1.841], [-6.377, 0.002, -1.841], [-6.377, 3.239, -1.841], [-4.783, 2.599, -0.92], [-4.783, 0.642, -0.92], [-1.594, 2.599, -0.92], [-1.594, 0.642, -0.92], [-11.16, 2.599, -0.92], [-11.16, 0.642, -0.92], [-7.971, 2.599, -0.92], [-7.971, 0.642, -0.92], [-1.594, 0.002, 0.92], [-1.594, 3.239, 0.92], [-11.16, 0.002, 0.92], [-11.16, 3.239, 0.92], [-7.971, 0.002, 0.92], [-7.971, 3.239, 0.92], [-4.783, 0.002, 0.92], [-4.783, 3.239, 0.92], [-3.188, 2.599, 1.841], [-3.188, 0.642, 1.841], [0.0, 2.599, 1.841], [0.0, 0.642, 1.841], [-9.565, 2.599, 1.841], [-9.565, 0.642, 1.841], [-6.377, 2.599, 1.841], [-6.377, 0.642, 1.841], [0.0, 0.002, 3.682], [0.0, 3.239, 3.682], [-9.565, 0.002, 3.682], [-9.565, 3.239, 3.682], [-6.377, 0.002, 3.682], [-6.377, 3.239, 3.682], [-3.188, 0.002, 3.682], [-3.188, 3.239, 3.682], [-1.601, 2.598, 4.596], [-1.594, 0.642, 4.604], [-11.16, 2.596, 4.595], [-11.16, 0.639, 4.603], [-7.967, 2.599, 4.582], [-7.971, 0.647, 4.585], [-4.778, 2.6, 4.603], [-4.783, 0.644, 4.592], [-7.96, 5.203, 6.402], [-4.771, 5.197, 6.414], [-11.174, 5.196, 6.435], [-1.599, 5.203, 6.439], [-1.617, 3.244, 6.453], [-7.956, 3.249, 6.436], [-11.161, 3.234, 6.462], [-4.769, 3.242, 6.46], [-9.555, 0.643, 7.315], [-6.371, 0.651, 7.311], [-0.038, 2.583, 7.324], [-3.2, 0.643, 7.345], [-0.004, 0.632, 7.365], [-9.532, 2.595, 7.319], [-6.367, 2.602, 7.361], [-3.188, 2.599, 7.418], [-9.51, 5.206, 9.131], [-6.36, 5.2, 9.112], [-3.206, 5.212, 9.175], [-0.025, 3.239, 9.213], [-0.046, 5.19, 9.242], [-6.383, 3.25, 9.218], [-9.543, 3.244, 9.255], [-3.184, 3.248, 9.322], [-11.18, 2.413, 9.729], [-11.129, 0.605, 10.044], [-1.627, 0.643, 10.069], [-7.962, 0.624, 10.081], [-4.794, 0.638, 10.144], [-4.817, 2.579, 10.177], [-1.552, 2.566, 10.277], [-7.935, 2.585, 10.282], [-6.549, 0.172, 12.11], [-10.344, 4.559, 12.192], [-2.75, 0.245, 12.314], [-0.668, 2.907, 12.842], [-2.265, 2.871, 14.686], [-6.64, 2.842, 14.541], [-8.805, 0.293, 14.863], [-12.66, 0.338, 14.838], [-7.379, 0.295, 16.77], [-1.043, 2.885, 16.801], [-3.496, 0.279, 16.581], [-9.861, 2.889, 16.668], [-8.776, 0.301, 18.801], [-2.513, 2.857, 18.759], [-12.829, 0.27, 18.833], [-6.391, 2.894, 18.81], [-7.442, 0.324, 20.859], [-1.123, 2.848, 20.805], [-3.546, 0.26, 20.786], [-9.838, 2.907, 20.734], [-8.936, 0.329, 22.82], [-2.516, 2.818, 22.827], [-12.885, 0.211, 22.888], [-6.486, 2.972, 23.112]]}, "structure_relaxed_in_r2scan": {"lattice_angstrom": [[0.0, 5.194, 0.0], [-12.754, 0.0, 0.0], [-3.06, 2.283, 39.796]], "species": ["Ba", "Ba", "Si", "Si", "Si", "Si", "Ba", "Ba", "Ba", "Ga", "Ga", "N", "N", "N", "N", "Ga", "Ga", "N", "N", "N", "Ga", "N", "Ga", "Ga", "Ga", "Ga", "Ga", "Ga", "N", "Ga", "N", "N", "N", "N", "N", "N", "N", "Ga", "Ga", "Ga", "Ga", "Ga", "N", "Ga", "N", "Ga", "N", "Ga", "N", "Ga", "N", "Ga", "N", "Ga", "N", "Ga", "N", "Ga", "N", "Ga", "N", "Ga", "N", "Ga", "N", "Ga", "N", "Ga", "N", "Ga", "N", "Ga", "N", "Ga", "N", "Ga", "N", "Ga", "N", "Ga", "N", "Ga", "N", "Ga", "N", "Ga", "N", "Ga", "N", "Ga", "N", "Ga", "N", "Ga", "N", "Ga", "N", "Ga", "N", "Ga", "N", "Ga", "N", "Ga", "N", "Ga", "Ga", "Ga", "Ga", "N", "N", "N", "N", "N", "N", "Ga", "N", "N", "Ga", "Ga", "Ga", "Ga", "Ga", "Ga", "N", "Ga", "N", "N", "N", "Ga", "N", "N", "N", "N", "Ga", "Ga", "Ga", "Ba", "Ba", "Ba", "Si", "Si", "Ba", "Si", "Ba", "Si", "Si", "Ba", "Ba", "Si", "Si", "Ba", "Ba", "Si", "Si", "Ba", "Ba", "Si", "Si", "Ba", "Ba"], "cartesian_positions_angstrom": [[-7.034, 0.41, -14.9], [-0.422, 3.22, -14.798], [-4.326, 3.26, -14.866], [-10.802, 0.493, -14.773], [-4.293, 5.035, -13.326], [-12.189, 0.476, -12.758], [-10.019, 2.943, -12.312], [-2.478, 2.316, -12.195], [-6.313, 2.578, -12.099], [-4.778, 5.061, -10.082], [-11.198, 5.209, -10.248], [-7.966, 3.225, -10.1], [-4.787, 3.164, -10.074], [-11.13, 3.283, -10.053], [-1.623, 3.222, -9.966], [-1.552, 5.048, -9.808], [-8.009, 5.184, -10.378], [-6.366, 0.634, -9.291], [-3.197, 0.639, -9.24], [-9.584, 0.657, -9.288], [-12.698, 2.618, -9.226], [-12.735, 0.664, -9.192], [-9.543, 2.617, -9.173], [-6.428, 2.594, -9.114], [-3.23, 2.598, -9.097], [-6.4, 5.192, -7.403], [-9.565, 5.195, -7.44], [-3.204, 5.185, -7.306], [-6.381, 3.243, -7.309], [-12.713, 5.184, -7.33], [-9.559, 3.246, -7.327], [-12.744, 3.237, -7.337], [-3.202, 3.238, -7.285], [-7.976, 0.645, -6.474], [-4.803, 0.642, -6.452], [-1.59, 0.639, -6.45], [-11.135, 0.647, -6.445], [-1.571, 2.6, -6.426], [-11.149, 2.604, -6.433], [-7.988, 2.601, -6.42], [-4.801, 2.597, -6.4], [-4.789, 0.001, -4.592], [-4.784, 3.243, -4.581], [-1.591, -0.001, -4.592], [-1.594, 3.239, -4.592], [-11.152, -0.0, -4.602], [-11.16, 3.24, -4.592], [-7.975, 0.003, -4.616], [-7.97, 3.241, -4.589], [-6.377, 2.599, -3.682], [-6.377, 0.642, -3.682], [-3.188, 2.599, -3.682], [-3.188, 0.642, -3.682], [0.0, 2.599, -3.682], [0.0, 0.642, -3.682], [-9.565, 2.599, -3.682], [-9.565, 0.642, -3.682], [-3.188, 0.002, -1.841], [-3.188, 3.239, -1.841], [0.0, 0.002, -1.841], [0.0, 3.239, -1.841], [-9.565, 0.002, -1.841], [-9.565, 3.239, -1.841], [-6.377, 0.002, -1.841], [-6.377, 3.239, -1.841], [-4.783, 2.599, -0.92], [-4.783, 0.642, -0.92], [-1.594, 2.599, -0.92], [-1.594, 0.642, -0.92], [-11.16, 2.599, -0.92], [-11.16, 0.642, -0.92], [-7.971, 2.599, -0.92], [-7.971, 0.642, -0.92], [-1.594, 0.002, 0.92], [-1.594, 3.239, 0.92], [-11.16, 0.002, 0.92], [-11.16, 3.239, 0.92], [-7.971, 0.002, 0.92], [-7.971, 3.239, 0.92], [-4.783, 0.002, 0.92], [-4.783, 3.239, 0.92], [-3.188, 2.599, 1.841], [-3.188, 0.642, 1.841], [0.0, 2.599, 1.841], [0.0, 0.642, 1.841], [-9.565, 2.599, 1.841], [-9.565, 0.642, 1.841], [-6.377, 2.599, 1.841], [-6.377, 0.642, 1.841], [0.0, 0.002, 3.682], [0.0, 3.239, 3.682], [-9.565, 0.002, 3.682], [-9.565, 3.239, 3.682], [-6.377, 0.002, 3.682], [-6.377, 3.239, 3.682], [-3.188, 0.002, 3.682], [-3.188, 3.239, 3.682], [-1.602, 2.598, 4.604], [-1.593, 0.643, 4.594], [-11.16, 2.597, 4.602], [-11.161, 0.642, 4.593], [-7.966, 2.6, 4.595], [-7.971, 0.648, 4.574], [-4.78, 2.6, 4.616], [-4.782, 0.645, 4.581], [-7.961, 5.203, 6.401], [-4.776, 5.197, 6.414], [-11.177, 5.197, 6.435], [-1.6, 5.201, 6.439], [-1.618, 3.243, 6.448], [-7.957, 3.25, 6.436], [-11.165, 3.236, 6.454], [-4.776, 3.243, 6.461], [-9.557, 0.651, 7.294], [-6.375, 0.657, 7.291], [-0.041, 2.585, 7.331], [-3.199, 0.648, 7.322], [-0.006, 0.634, 7.356], [-9.533, 2.602, 7.332], [-6.37, 2.605, 7.397], [-3.196, 2.598, 7.426], [-9.503, 5.214, 9.118], [-6.361, 5.199, 9.099], [-3.218, 5.208, 9.159], [-0.028, 3.24, 9.21], [-0.048, 5.196, 9.25], [-6.389, 3.247, 9.232], [-9.557, 3.25, 9.231], [-3.17, 3.246, 9.295], [-11.179, 2.422, 9.732], [-11.128, 0.613, 10.033], [-1.636, 0.647, 10.062], [-7.962, 0.622, 10.063], [-4.798, 0.628, 10.096], [-4.805, 2.583, 10.247], [-1.562, 2.561, 10.253], [-7.955, 2.59, 10.336], [-6.544, 0.122, 12.075], [-10.25, 4.641, 12.174], [-2.851, 0.228, 12.279], [-0.692, 2.91, 12.834], [-2.22, 2.859, 14.739], [-6.73, 2.79, 14.645], [-8.784, 0.194, 14.999], [-12.612, 0.313, 14.837], [-7.392, 0.263, 16.946], [-0.972, 2.863, 16.867], [-3.458, 0.262, 16.668], [-9.874, 2.828, 16.784], [-8.776, 0.257, 18.966], [-2.463, 2.856, 18.849], [-12.77, 0.257, 18.911], [-6.356, 2.852, 18.928], [-7.438, 0.307, 21.009], [-1.077, 2.837, 20.931], [-3.514, 0.25, 20.897], [-9.82, 2.872, 20.954], [-8.905, 0.271, 22.995], [-2.49, 2.84, 22.967], [-12.814, 0.213, 22.996], [-6.386, 2.921, 23.226]]}}], "notes_on_the_results": {"notes": ["the search could add or remove atoms at the chemical potentials given, as if from a reservoir, and the interface energy includes what that gained; had the two crystals been their only source, with pure elements left over, the same cells would give 1.15 J/m², or less if those elements reacted in turn"]}, "run_times": ["structure search with the learned potential PET-MAD, 2 runs (161 to 164 atoms): 638 to 678 s each on 16 vCPUs (AMD EPYC).", "r²SCAN relaxation in our DFT code, 2 runs (161 to 164 atoms): 741 to 1,235 s each on 16 vCPUs (Intel Xeon).", "r²SCAN single point in our DFT code (164 atoms): 620 s on 16 vCPUs (Intel Xeon).", "r²SCAN single point in our DFT code (161 atoms): 499 s on 16 vCPUs (Intel Xeon)."]}